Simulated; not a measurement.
{"formula": "ZnAl2TeSe3", "space_group": "P1", "property": "large polarons", "method": {"name": "r²SCAN+rVV10, by Fröhlich's model and Feynman's solution of it, from the band masses, the Born charges and the vibrations at Γ, with the response to a field in r²SCAN", "program": "dft", "known_error": "In our tests on six simple semiconductors and halides, the electrons' coupling lay within 20% of the value that follows from measurements in five (listed by Devreese, arXiv:cond-mat/0004497) and was half of it in CuCl (whose measured phonon we took from memory), and holes, edges of d or f bands and compounds of Pb, Bi or Po weren't tested."}, "notes": ["Spin–orbit coupling is left out. Where an edge is made of the levels of Te or Se, other than s levels, it can change that carrier's mass severalfold, and the other values change with the mass.", "Masses are in electron masses, at the polar phonons' energy from each band edge, and α is the Fröhlich coupling. The model leaves out short-range forces, which can trap a carrier whatever its α.", "Here k is in the reciprocal vectors of the cell that is given.", "The remaining notes are on the crystal's structure and ground state.", "The gap in r²SCAN+rVV10 is typically 20 to 30% too narrow, by our tests."], "values": {"electron_frohlich_coupling": 0.49, "electron_polaron_binding_meV": 17, "electron_polaron_mass_m_e": 0.27, "hole_frohlich_coupling": null, "hole_polaron_binding_meV": null, "hole_polaron_mass_m_e": null, "mean_longitudinal_polar_phonon_meV": 35}, "structure": {"cell": {"a": 5.656, "b": 5.677, "c": 6.763, "alpha": 113.44, "beta": 113.76, "gamma": 91.06}, "sites": [["Zn", "1a", 0, 0, 0], ["Al", "1a", 0.2241, 0.7376, 0.4853], ["Al", "1a", 0.4845, 0.5175, 0.0025], ["Te", "1a", 0.618, 0.1393, 0.7199], ["Se", "1a", 0.1069, 0.6142, 0.7402], ["Se", "1a", 0.377, 0.3851, 0.2583], ["Se", "1a", 0.8605, 0.882, 0.2575]], "relaxed_in": "r²SCAN+rVV10", "starting_structure": "a calculated one from the Open Quantum Materials Database"}, "ground_state": {"method": "r²SCAN+rVV10", "program": "dft", "energy_above_hull_meV_per_atom": 14, "magnetic_order": "none"}, "notes_on_the_results": {"notes": ["ε∞ is 6.14 and ε₀ is 8.73, and 1/ε∞ − 1/ε₀, as a mean over directions, is 0.0484. The longitudinal polar modes that screen most lie between 17 and 48 meV.", "Electrons, at Γ: the conductivity mass is 0.24, and α uses ⟨√m⟩² = 0.25. Summed over the polar modes, α is 0.49, and with a mean phonon of 35 meV the length √(ħ/2mω) is 20.6 Å. The polaron is bound by 17.4 meV, and its mass is 0.27. Another valley at a point near k = (0.5, 0.5, −0.5), 0.15 eV further from the gap, is left out.", "Holes, at a point near k = (−0.36, 0.36, 0.02): the conductivity mass is 0.88, and α uses ⟨√m⟩² = 1.2. Summed over the polar modes, α is 1.08, and with a mean phonon of 35 meV the length √(ħ/2mω) is 9.4 Å. The polaron is bound by 38.6 meV, and its mass is 1.1. With the band's anisotropy, the coupling is taken to add to the polaron's mass as α = 1.44 would in a round band. By direction and band, the masses run from about 0.41 to 6.6 or more, so one mass stands for them only roughly. None of these numbers for the holes counts as a value, since in r²SCAN+rVV10 another valley at Γ, or a flat stretch of the band, lies within 0.05 eV of their edge, and the model leaves that out."]}, "run_times": {"this_property": ["r²SCAN+rVV10 finite-difference Γ-point phonons with their ground state (7 atoms, 100 k-points): 2.1 min on 16 vCPUs (AMD EPYC).", "r²SCAN DFPT permittivity and Born charges with their ground state (7 atoms, 100 k-points, further k-points of its own for the field's response): 61 s on 16 vCPUs (AMD EPYC).", "r²SCAN+rVV10 single point with band energies, 2 runs (7 atoms, 4×4×4 k-mesh): 13 s (bands at 189 k-points) and 14 s (bands at 393 k-points) on 16 vCPUs (AMD EPYC).", "r²SCAN+rVV10 single point with band energies, 6 runs (7 atoms, 4×4×4 k-mesh): from 7 s (bands at 1 k-point) to 15 s (bands at 22 k-points) on 4 vCPUs (AMD EPYC), summing to 63 s.", "Together these used 61 vCPU-minutes."]}}